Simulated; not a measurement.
{"material": "K(110) on Si-ended La₂SiO₅(010) (X1 oxyorthosilicate structure)", "family": "metal films on oxides and halides", "design": {"metal": "K(110)", "substrate": "La2SiO5(010):Si"}, "interface": "K(110) on Si-ended La₂SiO₅(010) (X1 oxyorthosilicate structure)", "metal_structure": "bcc", "model": "A clean film on a clean face, at 0 K. It is strained to a common cell with at least six of its atoms to a layer, and never to a smaller one or a multiple of that, even where the two lattices match, so it usually meets the face at many different sites. The work of adhesion is the work to part them, or twice the metal's surface energy if that is less. The contact angle follows from it by the Young–Dupré equation.", "method": "r²SCAN+rVV10 with PAW at 450 eV, in the DFT code. The learned potential PET-MAD searched for the face's reconstruction and the film's placing, and DFT relaxed the lowest that it found, with the ceramic's lower half held and the film's outer layers rigid. There is no dipole correction. Each material's crystal and surface energy, and an insulator's band edges, were calculated once beforehand, and aren't among this design's timed runs.", "check_against_measurements": {"summary": "The work of adhesion was compared with published wetting, mostly read at second hand (Harding 1970, Ogino 1973, Li 1992, Gladkikh 2015, and others). Nearly all is of liquid drops, whose works were divided by 0.78, the median ratio of the liquids' measured tensions to the calculated surface energies. On 46 pairs, changes were 0.73 J/m² off, against 0.84 for predicting none, but changes of substrate alone were no better than predicting none, and Fe, Co and Ni on silica came out about 1 J/m² too low. So the least change is supported only for a change of metal. A single contact angle, fitted to all pairs, does better, at 0.60. Pairs that reacted in the laboratory were left out, though some are allowed here, such as Ti on MgO. The angle was not scored, and the height and the barrier are unchecked. Three pairs that were found later, on Y₂O₃ and BaTiO₃, were missed by 0.4 to 0.6 J/m², and leave those figures nearly as they are. Only 16 of the listed crystals were compared, so the rest are unchecked, as are films of Sb, Bi and compounds.", "properties": {"work of adhesion": {"bar": "missed, with an error in a change of 0.73 J/m² where at most 0.45 was allowed, and 73% of signs right where 80% were needed", "least_change_taken_as_resolved": "0.8 J/m²"}}, "failed": {"a work of adhesion's change between two substrates": "an error in a change of 0.68 J/m², against a bar of 0.45 and 0.60 for predicting no change"}}, "warnings": ["This face's ending names its highest atoms, or an ionic crystal's highest cation, which needn't make up its whole outer plane.", "A barrier below about 1 eV may be no barrier at all, since r²SCAN's Fermi level stops near its own conduction edge, which lies up to 0.8 eV below HSE06's."], "caution": "Some of these results are doubtful; see the notes after them.", "work_of_adhesion_J_per_m2": 0.26, "work_to_part_J_per_m2": 0.53, "work_to_part_before_sides_relax_J_per_m2": 0.69, "work_to_part_by_PET_MAD_J_per_m2": 0.51, "contact_angle_degrees": 0, "metal_surface_energy_J_per_m2": 0.13, "ceramic_surface_energy_mean_of_both_faces_J_per_m2": 1.41, "first_layer_above_highest_ceramic_atom_angstrom": 1.63, "first_layer_to_nearest_ceramic_atom": {"K–La": {"least_angstrom": 3.9, "mean_angstrom": 4.13}, "K–O": {"least_angstrom": 2.63, "mean_angstrom": 2.72}, "K–Si": {"least_angstrom": 3.35, "mean_angstrom": 3.57}}, "in_the_top_angstrom_of_a_cell_of_the_bare_face": "4 O and 1 Si", "area_angstrom2": 123.8, "film_principal_strains": [0.0292, 0.009], "angle_as_laid_between_film_shortest_in_plane_bond_and_face_shortest_repeat_degrees": 38.4, "k_mesh": [3, 2, 1], "electron_barrier_with_HSE06_edges_eV": 0.89, "ceramic_HSE06_gap_on_its_mesh_eV": 6.28, "barrier_range_over_the_middle_atoms_eV": 0.55, "barrier_definition": "The bulk's HSE06 conduction edge, lined up on the electrostatic potential at the slab's middle atoms, less the slab's r²SCAN+rVV10 Fermi level. The range is the span of those atoms' line-ups. That span is between single sites of a thin, relaxed slab, and isn't the mean's error. In 173 test designs the innermost atoms alone moved the mean by at most about 0.25 eV.", "bulk_HSE06_and_r2SCAN_edges_seconds_on_16_CPUs": 377, "crystals": ["La₂SiO₅ is indexed in P21/c, with a = 9.288 Å, b = 7.463 Å, c = 7.031 Å, β = 108.5°, as DFT relaxed it. It started from the Materials Project's entry mp-5152, which PET-MAD relaxed first."], "structure_relaxed_by_PET_MAD": {"cell_angstrom": [[-2.953, 8.806, 0.0], [-14.063, 0.0, 0.0], [0.0, 0.0, 38.627]], "elements": ["La", "La", "O", "O", "O", "O", "La", "La", "O", "O", "O", "O", "La", "La", "O", "O", "O", "O", "La", "La", "Si", "Si", "O", "O", "O", "O", "O", "O", "O", "O", "Si", "Si", "La", "La", "O", "O", "O", "O", "La", "La", "O", "O", "O", "O", "La", "La", "O", "O", "O", "O", "La", "La", "Si", "Si", "O", "O", "O", "O", "O", "O", "O", "O", "Si", "Si", "La", "La", "O", "O", "O", "O", "La", "La", "O", "O", "O", "O", "La", "La", "O", "O", "O", "O", "La", "La", "Si", "Si", "O", "O", "O", "O", "O", "O", "O", "O", "Si", "Si", "La", "La", "O", "O", "O", "O", "La", "La", "O", "O", "O", "O", "La", "La", "O", "O", "O", "O", "La", "La", "Si", "Si", "O", "O", "O", "O", "O", "O", "O", "O", "Si", "Si", "K", "K", "K", "K", "K", "K", "K", "K", "K", "K", "K", "K", "K", "K", "K", "K", "K", "K", "K", "K", "K", "K", "K", "K"], "positions_angstrom": [[-6.801, 4.058, 5.5], [-13.832, 4.058, 5.5], [-4.48, 3.244, 5.532], [-11.511, 3.244, 5.532], [-15.733, 5.214, 5.526], [-8.702, 5.214, 5.526], [-4.678, 1.111, 5.811], [-11.709, 1.111, 5.811], [-5.837, 8.275, 6.487], [-12.868, 8.275, 6.487], [-6.888, 1.628, 5.527], [-13.919, 1.628, 5.527], [-1.074, 1.136, 7.429], [-8.105, 1.136, 7.429], [-5.528, 5.578, 7.096], [-12.559, 5.578, 7.096], [-7.852, 3.433, 7.473], [-14.883, 3.433, 7.473], [-3.097, 4.529, 7.015], [-10.128, 4.529, 7.015], [-5.576, 7.134, 7.601], [-12.607, 7.134, 7.601], [-3.28, 1.999, 7.805], [-10.312, 1.999, 7.805], [-5.646, 1.006, 8.055], [-12.678, 1.006, 8.055], [-4.171, 7.541, 8.376], [-11.202, 7.541, 8.376], [-6.714, 7.122, 8.813], [-13.745, 7.122, 8.813], [-4.465, 1.809, 8.922], [-11.496, 1.809, 8.922], [-6.926, 4.657, 9.191], [-13.957, 4.657, 9.191], [-2.157, 5.478, 9.228], [-9.189, 5.478, 9.228], [-4.848, 3.332, 9.354], [-11.879, 3.332, 9.354], [-8.979, 7.829, 9.542], [-16.01, 7.829, 9.542], [-0.716, 0.836, 10.131], [-7.747, 0.836, 10.131], [-4.158, 0.88, 10.206], [-11.19, 0.88, 10.206], [-5.475, 7.848, 10.911], [-12.507, 7.848, 10.911], [-8.116, 3.371, 11.02], [-15.148, 3.371, 11.02], [-5.642, 5.478, 11.103], [-12.673, 5.478, 11.103], [-3.41, 4.504, 10.999], [-10.441, 4.504, 10.999], [-0.902, 1.794, 11.424], [-7.934, 1.794, 11.424], [-3.276, 7.014, 11.508], [-10.307, 7.014, 11.508], [-7.834, 7.628, 11.762], [-14.865, 7.628, 11.762], [-2.159, 1.211, 12.289], [-9.19, 1.211, 12.289], [-6.705, 1.808, 12.521], [-13.736, 1.808, 12.521], [-9.089, 7.032, 12.609], [-16.12, 7.032, 12.609], [-6.577, 4.346, 12.907], [-13.612, 4.342, 12.92], [-4.338, 3.418, 12.994], [-11.377, 3.43, 13.018], [-1.857, 5.494, 13.084], [-8.89, 5.482, 13.055], [-4.488, 1.041, 13.036], [-11.535, 1.054, 13.067], [-6.062, 7.987, 14.26], [-13.493, 7.89, 14.598], [-9.388, 7.961, 13.895], [-16.413, 8.003, 13.864], [-0.99, 1.059, 14.667], [-7.972, 1.155, 14.726], [-5.296, 5.469, 14.887], [-12.334, 5.481, 14.932], [-7.801, 3.496, 14.808], [-14.856, 3.442, 14.787], [-3.09, 4.266, 14.788], [-10.115, 4.303, 14.801], [-5.494, 7.008, 15.4], [-12.604, 6.96, 15.571], [-3.169, 1.859, 15.277], [-10.198, 1.88, 15.258], [-5.627, 1.253, 15.4], [-12.701, 1.348, 15.448], [-4.155, 7.681, 16.08], [-11.281, 7.748, 16.132], [-6.528, 6.83, 16.68], [-13.498, 6.646, 16.93], [-4.408, 1.785, 16.315], [-11.421, 1.805, 16.321], [-6.82, 4.304, 16.771], [-13.892, 4.128, 16.762], [-2.047, 5.212, 16.806], [-9.109, 5.271, 16.836], [-4.527, 3.289, 16.918], [-11.505, 3.294, 16.972], [-8.778, 7.562, 16.262], [-15.681, 7.511, 16.16], [-14.861, 1.885, 17.381], [-7.617, 1.975, 17.284], [-4.26, 0.696, 17.54], [-11.258, 0.671, 17.503], [-4.93, 8.007, 18.503], [-12.026, 7.983, 18.659], [-7.684, 3.771, 19.12], [-14.772, 3.704, 19.186], [-4.59, 5.8, 19.053], [-11.342, 5.932, 19.439], [-3.094, 4.317, 18.622], [-10.079, 4.328, 18.72], [-14.565, 2.087, 18.98], [-7.464, 2.152, 18.9], [-2.297, 8.149, 18.344], [-9.349, 8.182, 18.461], [-7.068, 8.489, 19.895], [-14.139, 8.491, 19.876], [-1.443, 1.128, 19.854], [-8.536, 1.267, 19.703], [-5.885, 1.79, 19.374], [-12.947, 1.748, 19.318], [-5.192, 0.358, 18.944], [-12.23, 0.333, 18.87], [-16.225, 13.501, 21.275], [-15.782, 8.663, 22.076], [-12.183, 10.874, 22.166], [-9.525, 7.233, 21.66], [-20.162, 9.98, 21.868], [-23.135, 13.63, 21.158], [-19.736, 13.466, 24.856], [-18.479, 8.8, 25.861], [-14.837, 11.627, 25.673], [-12.846, 7.314, 25.466], [-9.137, 10.228, 25.535], [-7.995, 5.58, 25.58], [-17.263, 12.206, 29.378], [-15.787, 7.804, 29.378], [-12.084, 10.739, 29.378], [-10.607, 6.336, 29.378], [-20.966, 9.271, 29.378], [-22.443, 13.674, 29.378], [-19.853, 12.94, 33.127], [-18.377, 8.537, 33.127], [-14.673, 11.473, 33.127], [-13.197, 7.07, 33.127], [-9.494, 10.005, 33.127], [-8.017, 5.602, 33.127]]}, "structure_relaxed_by_DFT": {"cell_angstrom": [[-2.953, 8.806, 0.0], [-14.063, 0.0, 0.0], [0.0, 0.0, 38.627]], "elements": ["La", "La", "O", "O", "O", "O", "La", "La", "O", "O", "O", "O", "La", "La", "O", "O", "O", "O", "La", "La", "Si", "Si", "O", "O", "O", "O", "O", "O", "O", "O", "Si", "Si", "La", "La", "O", "O", "O", "O", "La", "La", "O", "O", "O", "O", "La", "La", "O", "O", "O", "O", "La", "La", "Si", "Si", "O", "O", "O", "O", "O", "O", "O", "O", "Si", "Si", "La", "La", "O", "O", "O", "O", "La", "La", "O", "O", "O", "O", "La", "La", "O", "O", "O", "O", "La", "La", "Si", "Si", "O", "O", "O", "O", "O", "O", "O", "O", "Si", "Si", "La", "La", "O", "O", "O", "O", "La", "La", "O", "O", "O", "O", "La", "La", "O", "O", "O", "O", "La", "La", "Si", "Si", "O", "O", "O", "O", "O", "O", "O", "O", "Si", "Si", "K", "K", "K", "K", "K", "K", "K", "K", "K", "K", "K", "K", "K", "K", "K", "K", "K", "K", "K", "K", "K", "K", "K", "K"], "positions_angstrom": [[-6.801, 4.058, 5.5], [-13.832, 4.058, 5.5], [-4.48, 3.244, 5.532], [-11.511, 3.244, 5.532], [-15.733, 5.214, 5.526], [-8.702, 5.214, 5.526], [-4.678, 1.111, 5.811], [-11.709, 1.111, 5.811], [-5.837, 8.275, 6.487], [-12.868, 8.275, 6.487], [-6.888, 1.628, 5.527], [-13.919, 1.628, 5.527], [-1.074, 1.136, 7.429], [-8.105, 1.136, 7.429], [-5.528, 5.578, 7.096], [-12.559, 5.578, 7.096], [-7.852, 3.433, 7.473], [-14.883, 3.433, 7.473], [-3.097, 4.529, 7.015], [-10.128, 4.529, 7.015], [-5.576, 7.134, 7.601], [-12.607, 7.134, 7.601], [-3.28, 1.999, 7.805], [-10.312, 1.999, 7.805], [-5.646, 1.006, 8.055], [-12.678, 1.006, 8.055], [-4.171, 7.541, 8.376], [-11.202, 7.541, 8.376], [-6.714, 7.122, 8.813], [-13.745, 7.122, 8.813], [-4.465, 1.809, 8.922], [-11.496, 1.809, 8.922], [-6.926, 4.657, 9.191], [-13.957, 4.657, 9.191], [-2.157, 5.478, 9.228], [-9.189, 5.478, 9.228], [-4.848, 3.332, 9.354], [-11.879, 3.332, 9.354], [-8.979, 7.829, 9.542], [-16.01, 7.829, 9.542], [-0.716, 0.836, 10.131], [-7.747, 0.836, 10.131], [-4.158, 0.88, 10.206], [-11.19, 0.88, 10.206], [-5.475, 7.848, 10.911], [-12.507, 7.848, 10.911], [-8.116, 3.371, 11.02], [-15.148, 3.371, 11.02], [-5.642, 5.478, 11.103], [-12.673, 5.478, 11.103], [-3.41, 4.504, 10.999], [-10.441, 4.504, 10.999], [-0.902, 1.794, 11.424], [-7.934, 1.794, 11.424], [-3.276, 7.014, 11.508], [-10.307, 7.014, 11.508], [-7.834, 7.628, 11.762], [-14.865, 7.628, 11.762], [-2.159, 1.211, 12.289], [-9.19, 1.211, 12.289], [-6.705, 1.808, 12.521], [-13.736, 1.808, 12.521], [-9.089, 7.032, 12.609], [-16.12, 7.032, 12.609], [-6.567, 4.346, 12.964], [-13.599, 4.345, 12.964], [-4.303, 3.409, 12.959], [-11.335, 3.41, 12.96], [-1.864, 5.472, 13.035], [-8.896, 5.471, 13.034], [-4.477, 1.013, 13.059], [-11.51, 1.013, 13.059], [-5.912, 7.934, 13.906], [-12.955, 7.934, 13.916], [-9.376, 7.965, 13.883], [-16.408, 7.966, 13.882], [-0.958, 1.145, 14.693], [-7.987, 1.149, 14.692], [-5.216, 5.483, 14.814], [-12.243, 5.488, 14.812], [-7.803, 3.531, 14.778], [-14.835, 3.529, 14.778], [-3.064, 4.217, 14.828], [-10.095, 4.218, 14.825], [-5.548, 7.043, 15.195], [-12.581, 7.045, 15.199], [-3.166, 1.76, 15.355], [-10.194, 1.761, 15.354], [-5.608, 1.202, 15.262], [-12.638, 1.201, 15.261], [-4.357, 7.792, 16.056], [-11.392, 7.799, 16.059], [-6.74, 6.89, 16.326], [-13.772, 6.885, 16.331], [-4.492, 1.723, 16.305], [-11.521, 1.72, 16.302], [-6.784, 4.421, 16.884], [-13.817, 4.419, 16.882], [-2.165, 5.276, 16.804], [-9.196, 5.274, 16.806], [-4.588, 3.23, 16.88], [-11.625, 3.228, 16.872], [-8.975, 7.555, 16.268], [-16.001, 7.558, 16.266], [-14.542, 1.89, 17.097], [-7.492, 1.915, 17.099], [-4.53, 0.612, 17.536], [-11.555, 0.613, 17.534], [-5.275, 7.874, 18.471], [-12.309, 7.865, 18.483], [-7.878, 3.685, 18.952], [-14.916, 3.677, 18.934], [-5.158, 5.556, 18.44], [-12.187, 5.544, 18.428], [-3.256, 4.393, 18.663], [-10.293, 4.373, 18.654], [-14.708, 2.065, 18.698], [-7.67, 2.074, 18.702], [-2.55, 8.068, 18.483], [-9.596, 8.071, 18.482], [-7.315, 8.418, 19.887], [-14.335, 8.442, 19.897], [-1.844, 1.219, 19.34], [-8.88, 1.228, 19.322], [-6.18, 1.682, 19.418], [-13.212, 1.687, 19.408], [-5.458, 0.285, 18.951], [-12.481, 0.29, 18.952], [-16.403, 13.098, 21.119], [-16.123, 7.479, 21.801], [-12.906, 10.01, 21.719], [-9.193, 7.364, 21.725], [-20.061, 9.953, 21.696], [-23.38, 13.142, 21.111], [-19.896, 13.012, 24.974], [-18.632, 8.377, 25.503], [-14.989, 11.333, 25.344], [-13.047, 7.009, 25.303], [-9.456, 10.034, 25.385], [-8.212, 5.354, 25.406], [-17.311, 12.256, 29.052], [-15.835, 7.853, 29.052], [-12.132, 10.788, 29.052], [-10.655, 6.385, 29.052], [-21.014, 9.32, 29.052], [-22.491, 13.723, 29.052], [-19.901, 12.989, 32.801], [-18.425, 8.586, 32.801], [-14.721, 11.522, 32.801], [-13.245, 7.119, 32.801], [-9.542, 10.054, 32.801], [-8.065, 5.651, 32.801]]}, "work_of_adhesion_is_capped": "The calculated work to part is larger than the metal's own work of cohesion, so the work of adhesion is the latter. The work to part is the interface's, and a margin of under about 0.1 J/m² doesn't settle which would break first.", "notes_on_the_results": {"warnings": ["The first layer's atoms have moved sideways against one another by 1.2 Å in rms, so that layer has turned or rearranged under the rest of the film, and the results are for that structure. In PET-MAD this placing takes 0.51 J/m² to part, against a median of 0.49 for all 16."]}, "run_times": ["search of a film's placings with PET-MAD (152 atoms): 202 s on 16 vCPUs (AMD EPYC).", "r²SCAN+rVV10 relaxation of a slab, 5 runs (24 to 152 atoms): 20 to 4,379 s each on 16 vCPUs (AMD EPYC, Intel Xeon).", "r²SCAN+rVV10 levels of a slab (152 atoms): 214 s on 16 vCPUs (AMD EPYC)."]}